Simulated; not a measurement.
{"material": "amorphous SiO₂/largely crystalline HfO₂ with an oxide layer of 50% Hg and 50% Zr", "family": "dipole layers between amorphous silica and largely crystalline hafnia", "design": {"dopant": "Zr", "codopant": "Hg", "share": 50}, "added_cations_1e14_per_cm2": {"Hg": 3.63, "Zr": 3.63}, "method": "Learned potentials made this structure. NEP89 quenched the two films, and PET-MAD relaxed them, and then, with every mass set to 25 u, melted the middle of the stack at 5000 K, held it at 3200 K for 4.5 ps, cooled it to 1400 K in 9 ps and then to 100 K, and relaxed it. r²SCAN at 500 eV (PAW, Γ point, dipole correction) then relaxed it for up to 12 steps, towards 0.12 eV/Å. Atoms tagged 0 stayed where the potentials put them, and those tagged 2 moved as one body. The undoped stacks' and crystalline oxides' values were calculated beforehand in the DFT code, with the same PAW files. A threshold shift is the vacuum step of a blank, which is the same stack with a layer of HfO₂, less this stack's.", "check_against_measurements": "This method missed its check: for six elements, differences between mean shifts were 0.32 V off, where 0.25 was allowed and predicting no change gives 0.44. That supports a large change's direction, and not its size. The other quantities are unchecked. No measured shift was compared for Hg. No measured shift was compared for Zr.", "limits": "There is no silicon channel, gate metal or fixed charge, and the layer was put at the interface by hand. The potentials have no explicit long-range electrostatics. PET-MAD's energies favour large dipoles more than r²SCAN's do, so it probably exaggerates differences between layers. The slab's free faces can set its gap. The melt's height is fixed by an assumed volume for each oxide, which the added thickness mostly repeats.", "note": "This is one small glass. Its step scatters from glass to glass by 0.6 to 1.2 V, depending on the layer, so only the mean of many is a prediction. A state's shares are as the DFT code divides it among the atoms, and another division would give other shares.", "zero_of_the_shifts": "The blank only adds HfO₂ to HfO₂, which should shift nothing, yet its vacuum step lies 0.26 ± 0.05 V from that of the stack with no layer, for an unknown cause. So the zero of these shifts is unsure by about that much, and those from the blank were mostly more negative than the measured ones.", "r2SCAN": {"vacuum_step_hafnia_less_silica_eV": -1.506, "slab_gap_eV": 1.515, "highest_filled_state_shares": {"O": 0.82, "Si": 0.03, "Hf": 0.0, "Zr": 0.0, "Hg": 0.14}, "lowest_empty_state_shares": {"O": 0.48, "Si": 0.01, "Hf": 0.01, "Zr": 0.02, "Hg": 0.48}, "threshold_shift_V": 0.404, "largest_force_left_eV_per_angstrom": 1.488, "dopants": {"Hg": {"effective_coordination_number": 2.46, "oxygen_bond_angstrom": 2.138, "share_of_its_oxygens_on_Si": 0.38, "share_of_its_oxygens_on_Hf": 0.38}, "Zr": {"effective_coordination_number": 4.47, "oxygen_bond_angstrom": 2.019, "share_of_its_oxygens_on_Si": 0.2, "share_of_its_oxygens_on_Hf": 0.6}}, "Si_O_Si_bridges": 45, "oxygens_on_one_Si": 6, "O_O_bonds": 0}, "structure_from_the_learned_potentials": {"cell_angstrom": [10.5, 10.5, 29.0], "elements": "O Si O Si O O Si Si O Si O Si O O O O Si O O O O Si Si O O O Si O O O O O Si O O O O Si O O O O Si O O Si Si Si O O O Si O O Si O O O O O O Si Si O O O O O Si Si Si Si O O O O O Hf O Hf O Hf O O O O Hf O O O Hf O O O Hf Hf O O O O O Hf O O O Hf O O O O O Hf Hf Hf Hf Hf Hf O O Hf O O O O Hf Hf O Hf O O Hf O Hf O O O O Hf Hf Hf O O O O O O O O O O Zr O O O O Hg O Zr Hg Zr Hg Hg O Zr", "tags": "11000111100000111010100001100110101010001001010000001100100111111111110012121112111122121221121111122122122212211212212221221212222211112212121111111111111111111111", "positions_angstrom": [[5.741, 4.386, 16.451], [7.129, 2.064, 11.125], [5.775, 4.204, 5.456], [0.482, 7.724, 6.099], [7.397, 4.171, 7.466], [2.66, 3.662, 9.891], [5.422, 0.006, 10.653], [4.32, 8.137, 11.664], [7.1, 3.357, 12.104], [7.151, 4.893, 6.019], [1.87, 5.605, 8.334], [2.647, 4.184, 8.345], [4.549, 8.046, 6.357], [10.038, 4.964, 7.33], [7.123, 2.586, 9.559], [6.863, 5.266, 10.304], [6.341, 6.647, 9.71], [0.224, 9.252, 5.555], [7.625, 7.646, 9.598], [6.677, 8.81, 7.47], [5.607, 1.462, 11.257], [1.114, 0.074, 6.007], [10.056, 5.0, 5.699], [2.691, 8.866, 8.26], [0.391, 0.531, 7.376], [1.061, 4.825, 11.717], [2.472, 4.054, 11.471], [0.072, 7.45, 7.675], [1.223, 1.496, 5.226], [10.208, 5.987, 9.851], [0.566, 1.106, 12.131], [8.544, 4.627, 5.195], [2.805, 9.567, 9.699], [0.797, 4.043, 5.219], [2.482, 2.803, 12.518], [3.434, 2.932, 5.51], [6.734, 10.08, 9.782], [5.918, 7.465, 6.988], [4.088, 4.281, 7.609], [10.306, 6.548, 5.217], [4.146, 7.286, 13.015], [8.363, 1.619, 7.56], [0.286, 5.98, 8.355], [8.224, 1.066, 11.652], [2.669, 10.062, 6.061], [7.299, 4.91, 11.824], [9.507, 0.617, 8.183], [7.537, 9.067, 8.816], [5.611, 6.534, 8.28], [2.092, 7.518, 6.047], [8.942, 9.605, 8.288], [4.738, 3.371, 6.413], [9.933, 9.477, 10.924], [9.934, 1.275, 9.604], [7.131, 2.637, 7.95], [1.788, 3.089, 7.472], [8.86, 5.269, 12.025], [5.706, 2.26, 7.183], [6.842, 6.506, 6.051], [6.236, 5.649, 12.834], [4.177, 10.426, 9.642], [0.192, 0.373, 10.734], [4.595, 5.708, 12.975], [5.229, 7.258, 10.677], [3.788, 4.971, 11.773], [2.937, 8.469, 10.898], [5.167, 9.5, 11.919], [1.614, 0.058, 9.996], [1.688, 1.539, 13.212], [10.316, 5.882, 11.49], [1.808, 2.898, 5.835], [3.081, 8.616, 6.695], [0.259, 5.437, 18.206], [2.053, 9.037, 23.801], [7.189, 0.339, 18.017], [5.553, 9.035, 23.797], [5.574, 8.002, 19.75], [0.274, 6.892, 19.645], [9.045, 8.023, 19.882], [3.804, 2.637, 23.363], [2.132, 2.81, 19.986], [3.84, 1.658, 19.644], [7.296, 1.176, 14.655], [3.844, 3.102, 18.061], [3.806, 4.107, 21.972], [7.306, 4.106, 21.981], [5.635, 4.276, 18.539], [2.062, 6.594, 23.746], [0.26, 0.397, 18.263], [0.303, 4.11, 21.985], [7.303, 2.633, 23.368], [0.281, 8.351, 18.086], [5.559, 0.206, 20.079], [9.053, 6.593, 23.753], [3.777, 6.956, 19.624], [0.397, 1.699, 19.751], [3.852, 0.364, 18.11], [7.44, 5.505, 18.2], [2.041, 5.527, 20.133], [2.057, 3.786, 23.793], [7.307, 1.381, 21.782], [5.496, 9.488, 18.317], [3.812, 6.635, 21.787], [0.296, 1.384, 21.787], [9.25, 3.146, 16.437], [5.556, 5.224, 22.269], [0.301, 9.355, 21.987], [7.306, 6.633, 21.79], [8.964, 0.21, 20.101], [3.802, 9.355, 21.98], [9.051, 3.784, 23.801], [9.037, 4.136, 18.334], [2.083, 4.282, 18.494], [3.805, 7.886, 23.374], [2.023, 9.526, 18.376], [0.303, 7.889, 23.381], [9.053, 5.225, 22.277], [2.076, 0.24, 20.092], [5.555, 1.341, 23.733], [7.304, 7.885, 23.377], [3.802, 1.38, 21.781], [3.713, 8.36, 18.058], [7.306, 9.353, 21.983], [5.555, 6.591, 23.747], [9.076, 9.514, 18.409], [0.302, 2.637, 23.371], [9.123, 2.742, 19.809], [5.554, 10.469, 22.264], [0.306, 6.636, 21.795], [9.051, 9.036, 23.805], [2.052, 10.472, 22.27], [5.551, 3.783, 23.794], [7.355, 6.908, 19.616], [2.021, 8.016, 19.879], [5.539, 2.754, 19.966], [9.077, 5.48, 20.153], [2.052, 1.345, 23.738], [9.052, 10.473, 22.271], [7.277, 1.589, 19.634], [2.056, 5.226, 22.271], [3.826, 5.55, 18.194], [9.05, 1.342, 23.744], [7.859, 8.714, 14.242], [5.606, 5.529, 20.146], [2.018, 4.369, 16.398], [0.584, 2.848, 18.035], [4.085, 5.041, 14.322], [0.015, 7.189, 12.369], [7.249, 3.025, 18.208], [5.36, 9.729, 16.131], [3.576, 0.167, 15.462], [7.372, 8.38, 17.932], [9.24, 10.405, 16.382], [2.75, 0.372, 13.638], [1.894, 10.355, 16.412], [8.645, 9.468, 12.475], [0.905, 1.936, 14.613], [0.034, 1.543, 16.37], [0.325, 5.384, 15.56], [3.867, 3.892, 15.865], [9.376, 7.085, 14.347], [6.928, 2.949, 15.544], [4.098, 2.014, 15.424], [7.354, 10.067, 15.638]]}, "structure_after_r2SCAN": {"cell_angstrom": [10.5, 10.5, 29.0], "elements": "O Si O Si O O Si Si O Si O Si O O O O Si O O O O Si Si O O O Si O O O O O Si O O O O Si O O O O Si O O Si Si Si O O O Si O O Si O O O O O O Si Si O O O O O Si Si Si Si O O O O O Hf O Hf O Hf O O O O Hf O O O Hf O O O Hf Hf O O O O O Hf O O O Hf O O O O O Hf Hf Hf Hf Hf Hf O O Hf O O O O Hf Hf O Hf O O Hf O Hf O O O O Hf Hf Hf O O O O O O O O O O Zr O O O O Hg O Zr Hg Zr Hg Hg O Zr", "tags": "11000111100000111010100001100110101010001001010000001100100111111111110012121112111122121221121111122122122212211212212221221212222211112212121111111111111111111111", "positions_angstrom": [[5.692, 4.826, 16.334], [6.973, 2.26, 11.084], [5.775, 4.204, 5.456], [0.482, 7.724, 6.099], [7.397, 4.171, 7.466], [2.791, 3.561, 9.83], [5.367, 0.026, 10.595], [4.334, 8.162, 11.636], [6.83, 3.48, 12.145], [7.151, 4.893, 6.019], [1.87, 5.605, 8.334], [2.647, 4.184, 8.345], [4.549, 8.046, 6.357], [10.038, 4.964, 7.33], [7.036, 2.709, 9.546], [6.92, 5.312, 10.298], [6.362, 6.671, 9.689], [0.224, 9.252, 5.555], [7.649, 7.662, 9.6], [6.677, 8.81, 7.47], [5.571, 1.462, 11.254], [1.114, 0.074, 6.007], [10.056, 5.0, 5.699], [2.691, 8.866, 8.26], [0.391, 0.531, 7.376], [1.054, 4.411, 11.58], [2.623, 3.936, 11.392], [0.072, 7.45, 7.675], [1.223, 1.496, 5.226], [10.274, 5.973, 9.912], [0.645, 1.219, 12.114], [8.544, 4.627, 5.195], [2.748, 9.525, 9.707], [0.797, 4.043, 5.219], [2.769, 2.721, 12.45], [3.434, 2.932, 5.51], [6.702, 10.106, 9.762], [5.918, 7.465, 6.988], [4.088, 4.281, 7.609], [10.306, 6.548, 5.217], [4.14, 7.319, 12.982], [8.363, 1.619, 7.56], [0.286, 5.98, 8.355], [8.306, 1.46, 11.488], [2.669, 10.062, 6.061], [7.28, 4.985, 11.83], [9.507, 0.617, 8.183], [7.537, 9.067, 8.816], [5.611, 6.534, 8.28], [2.092, 7.518, 6.047], [8.942, 9.605, 8.288], [4.738, 3.371, 6.413], [9.851, 9.468, 11.571], [9.88, 1.073, 9.687], [7.131, 2.637, 7.95], [1.788, 3.089, 7.472], [8.887, 5.184, 12.044], [5.706, 2.26, 7.183], [6.842, 6.506, 6.051], [6.278, 5.836, 12.802], [4.064, 10.486, 9.669], [0.102, 0.226, 10.906], [4.619, 5.763, 12.847], [5.286, 7.294, 10.682], [3.799, 5.055, 11.622], [2.95, 8.396, 10.864], [5.131, 9.552, 11.888], [1.451, -0.184, 10.086], [1.79, 1.61, 13.175], [10.407, 5.545, 11.495], [1.808, 2.898, 5.835], [3.081, 8.616, 6.695], [0.264, 5.894, 18.108], [2.066, 9.59, 23.724], [7.219, 0.824, 17.942], [5.566, 9.587, 23.72], [5.596, 8.535, 19.707], [0.295, 7.358, 19.581], [9.053, 8.538, 19.875], [3.817, 3.19, 23.286], [2.116, 3.374, 19.845], [3.839, 2.182, 19.554], [7.299, 1.502, 14.802], [3.824, 3.56, 17.931], [3.819, 4.66, 21.895], [7.319, 4.658, 21.904], [5.617, 4.8, 18.422], [2.075, 7.146, 23.668], [0.286, 0.807, 18.336], [0.316, 4.662, 21.907], [7.316, 3.185, 23.29], [0.305, 8.806, 18.075], [5.566, 0.767, 19.992], [9.066, 7.146, 23.675], [3.794, 7.433, 19.57], [0.408, 2.26, 19.679], [3.851, 0.834, 18.008], [7.386, 6.05, 18.103], [2.038, 6.049, 20.014], [2.07, 4.338, 23.716], [7.32, 1.933, 21.704], [5.502, 9.998, 18.311], [3.825, 7.188, 21.71], [0.309, 1.936, 21.709], [9.226, 4.035, 16.132], [5.569, 5.777, 22.192], [0.314, 9.908, 21.91], [7.319, 7.186, 21.713], [8.951, 0.782, 20.05], [3.815, 9.908, 21.903], [9.064, 4.337, 23.724], [8.987, 4.756, 18.212], [2.063, 4.814, 18.316], [3.818, 8.439, 23.296], [2.031, 9.982, 18.437], [0.316, 8.441, 23.303], [9.066, 5.778, 22.2], [2.14, 0.799, 20.041], [5.568, 1.894, 23.656], [7.317, 8.438, 23.3], [3.815, 1.933, 21.704], [3.718, 8.842, 18.027], [7.319, 9.905, 21.906], [5.568, 7.144, 23.669], [9.122, 9.999, 18.465], [0.315, 3.19, 23.294], [9.174, 3.31, 19.64], [5.568, 11.022, 22.187], [0.319, 7.188, 21.718], [9.064, 9.589, 23.728], [2.065, 11.025, 22.193], [5.564, 4.336, 23.716], [7.351, 7.431, 19.567], [2.036, 8.531, 19.888], [5.546, 3.297, 19.833], [9.057, 6.014, 20.034], [2.065, 1.898, 23.66], [9.065, 11.025, 22.194], [7.298, 2.128, 19.541], [2.07, 5.778, 22.194], [3.822, 6.021, 18.134], [9.063, 1.895, 23.667], [8.138, 8.99, 14.415], [5.61, 6.067, 20.049], [2.074, 4.929, 16.192], [0.661, 3.196, 17.768], [4.108, 4.98, 14.104], [0.47, 6.526, 12.728], [7.28, 3.532, 18.066], [5.414, 10.065, 16.138], [3.613, 0.442, 15.549], [7.42, 8.891, 17.852], [9.339, 10.803, 16.404], [2.742, 0.41, 13.744], [1.79, 10.853, 16.436], [7.982, 10.396, 12.79], [1.003, 2.227, 14.51], [0.311, 1.711, 16.345], [0.207, 5.044, 14.992], [3.864, 4.142, 15.795], [9.57, 7.867, 13.471], [6.955, 3.376, 15.495], [4.126, 2.244, 15.368], [7.427, 10.383, 15.798]]}, "run_times": ["melt and quench of 2 cells with the learned potential PET-MAD, 64 runs (164 atoms): 2,432 to 6,068 s each on 4 vCPUs (AMD EPYC, Intel Xeon).", "r²SCAN relaxation, 117 runs (164 atoms): 139 to 2,108 s each on 16 vCPUs (AMD EPYC, Intel Xeon).", "HSE06 single point, 2 runs (164 atoms): 415 to 482 s each on 16 vCPUs (AMD EPYC)."]}